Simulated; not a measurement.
{"formula": "HfMnSi", "space_group": "Pnma", "property": "magnetic moments under pressure", "method": {"name": "r²SCAN, from cells of slightly less and more volume with the shape and atoms relaxed, at 0 K", "program": "dft", "known_error": "In our tests of r²SCAN on three strongly magnetic metals, the net moment's fall with pressure was within 12% of the measured one in two of them, but three times too small in YFe₂, and in 29 crystals whose d ln m/d ln V was 1 or more, another meta-GGA found no magnetic order in half, and typically differed by a factor of two in the rest."}, "notes": ["r²SCAN can give V, Cr or Mn moments that are too large, or that the real metal lacks, and may then make it far too soft. In one test, on ten metals in which a third or more of the atoms were of those elements and had at least 1 μB, three bulk moduli were 24 to 43% below the measured ones, and the rest within 18%.", "The values leave out spin–orbit coupling.", "The remaining notes are on the crystal's structure and ground state.", "r²SCAN can give a metal moments that are too large, or that the real one lacks, and can choose the wrong order.", "r²SCAN's large moments on Mn made several metals' volumes over 5% too large in our tests."], "caution": "The crystal's structure or ground state is in some doubt; see the notes after the results.", "values": {"log_moment_slope_with_log_volume": 1.22, "hydrostatic_bulk_modulus_GPa": 137}, "structure": {"cell": {"a": 6.454, "b": 3.815, "c": 7.617}, "sites": [["Hf", "4c", 0.0244, 0.25, 0.1767], ["Mn", "4c", 0.1464, 0.25, 0.5607], ["Si", "4c", 0.2705, 0.25, 0.8728]], "relaxed_in": "r²SCAN", "starting_structure": "a calculated one from the Materials Project"}, "ground_state": {"method": "r²SCAN", "program": "dft", "energy_above_hull_meV_per_atom": 0, "magnetic_order": "antiferromagnetic"}, "notes_on_the_results": {"notes": ["With 2% less and more volume (steps of 0.02 in ln V), and the shape and atoms relaxed, in the same magnetic order, the pressure changes by +2.85 and −2.63 GPa, which is a bulk modulus of 137 GPa. Each 1% of volume changes a by 0.33%, b by 0.30% and c by 0.37%.", "The integral of the spin density's size, which is 1.25 μB per atom, changes by −2.50% when squeezed and by +2.39% when stretched, so d ln m/d ln V is 1.22.", "The remaining notes are on the crystal's structure and ground state.", "Against the structure on which the magnetic orders were first compared, the lowest one's relaxation strains the crystal by up to 2.1% and shifts atoms by up to 0.08 Å."]}, "run_times": {"this_property": ["r²SCAN relaxation in a fixed cell, 6 runs (12 atoms, 480 k-points, spin-polarised): from 39 s (1 step) to 1.8 min (4 steps) on 16 vCPUs (AMD EPYC), summing to 7.6 min."]}}